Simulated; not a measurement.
{"formula": "CsHgBr3", "space_group": "P3_121", "property": "effective masses", "method": {"name": "r²SCAN+rVV10 without spin–orbit coupling or phonons, as the bare bands' conductivity masses, averaged over each edge's carriers at 300 K", "program": "The DFT code and BoltzTraP2 26.3.1", "known_error": "In our tests against HSE06 with spin–orbit coupling, r²SCAN's mean masses were 8% off for the electrons of 12 semiconductors and 13% off for the holes of nine, which were mostly too light."}, "notes": ["A carrier's mass is the harmonic mean over directions.", "The distance to the next band is the least at one k-point, among the states within 0.1 eV of the edge.", "Spin–orbit coupling on its heavy atoms can change the masses markedly.", "The remaining notes are on the crystal's structure and ground state.", "The gap of a halide in r²SCAN+rVV10 is typically 25 to 35% too narrow, by our tests."], "structure": {"cell": {"a": 8, "c": 9.722}, "sites": [["Cs", "3a", 0.3018, 0, "1/3"], ["Hg", "3b", 0.3299, 0, "5/6"], ["Br", "3a", 0.7902, 0, "1/3"], ["Br", "6c", 0.2429, 0.7341, 0.0092]], "relaxed_in": "r²SCAN+rVV10", "starting_structure": "a calculated one from the Materials Cloud three-dimensional crystals database, as copied in the data set Massive Atomic Diversity"}, "values": {"electron_mass_mₑ": 0.51, "electron_masses_by_direction_mₑ": {"in the ab plane": 0.54, "along c": 0.45}, "electron_density_of_states_mass_mₑ": 0.5, "effective_density_of_conduction_states_at_300_K_per_cm3": 9e+18, "conduction_bottom_at": "Γ", "distance_to_the_next_conduction_band_eV": 1.37, "hole_mass_mₑ": 1.3, "hole_masses_by_direction_mₑ": {"in the ab plane": 1.2, "along c": 1.7}, "hole_density_of_states_mass_mₑ": 2.3, "effective_density_of_valence_states_at_300_K_per_cm3": 9e+19, "valence_top_at": "M", "distance_to_the_next_valence_band_eV": 0.22}, "ground_state": {"method": "r²SCAN+rVV10", "program": "dft", "energy_above_hull_meV_per_atom": 0, "magnetic_order": "none"}, "run_times": {"this_property": ["r²SCAN+rVV10 single point with band energies, 5 runs (15 atoms, 18 k-points): from 14 s (bands at 20 k-points) to 66 s (bands at 320 k-points) on 16 vCPUs (AMD EPYC), summing to 3.0 min.", "BoltzTraP2, band interpolation and Boltzmann transport (15 atoms, 4 bands, 160 irreducible k-points): 3 s on 4 vCPUs (AMD EPYC).", "Together these used 48 vCPU-minutes."]}}